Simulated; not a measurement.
{"formula": "Na2UPu2S6", "space_group": "C2/m", "property": "effective masses", "method": {"name": "r²SCAN+rVV10 without spin–orbit coupling or phonons, as the bare bands' conductivity masses, averaged over each edge's carriers at 300 K", "program": "The DFT code and BoltzTraP2 26.3.1", "known_error": "We have no test on magnets or on bands as narrow as its electrons', whose masses depend strongly on the functional, and whose real carriers often hop as small polarons."}, "notes": ["A carrier's mass is the harmonic mean over directions.", "The distance to the next band is the least at one k-point, among the states within 0.1 eV of the edge.", "A density-of-states mass is that of one band with both spins which would hold as many carriers.", "The moments are held in their order, which a real crystal may have lost at 300 K. Another order, even of nearly the same energy, can halve or double a heavy mass.", "Values are capped at 50 mₑ. A heavier mass is only rough, and the interpolation's noise can make it far too light.", "In reality an actinide's 5f bands are much changed by spin–orbit coupling and by correlation, which are left out, so the figures for any edge that is made of them are only a rough guide.", "Coordinates of k are in the reciprocal axes of the conventional cell.", "The remaining notes are on the crystal's structure and ground state.", "A partly filled 5f shell has several states in r²SCAN, and a calculation can end in one that is up to 0.1 eV per atom above the lowest, with another gap and another ranking of the magnetic orders.", "The ground state's moments on uranium and plutonium are the spins alone, without the orbital moments that spin–orbit coupling brings. The real moments on uranium and plutonium, and their order, may be quite different, or they may vanish.", "r²SCAN puts the filled 5f levels of uranium and plutonium too high and the empty ones too low, so the real gap may be much wider than r²SCAN's.", "r²SCAN+rVV10 can choose the wrong magnetic order, or give one to a crystal that really has none."], "caution": "Some of these results are doubtful; see the notes after them.", "structure": {"cell": {"a": 7.059, "b": 12.153, "c": 6.864, "beta": 109.84}, "sites": [["Na", "4g", 0, 0.1698, 0], ["U", "2c", 0, 0, 0.5], ["Pu", "4h", 0, 0.3364, 0.5], ["S", "4i", 0.2461, 0, 0.2706], ["S", "8j", 0.2355, 0.1644, 0.7251]], "relaxed_in": "r²SCAN+rVV10", "starting_structure": "a calculated one from the Alexandria database"}, "values": {"electron_mass_mₑ": 8.2, "electron_masses_by_direction_mₑ": {"along a": 5.5, "along b": 6.1, "normal to the ab plane": "over 50"}, "electron_density_of_states_mass_mₑ": 8.2, "effective_density_of_conduction_states_at_300_K_per_cm3": 5.9e+20, "conduction_bottom_at": "near k = (0, 0.69, 0.5)", "distance_to_the_next_conduction_band_of_its_spin_eV": 0.0, "distance_to_the_conduction_bottom_of_the_other_spin_eV": 0.92, "hole_mass_mₑ": 1.8, "hole_masses_by_direction_mₑ": {"along a": 0.8, "along b": 2.6, "normal to the ab plane": 24}, "hole_density_of_states_mass_mₑ": 2.8, "effective_density_of_valence_states_at_300_K_per_cm3": 1.2e+20, "valence_top_at": "near k = (0.36, 1, −0.05)", "distance_to_the_next_valence_band_of_its_spin_eV": 0.32, "distance_to_the_valence_top_of_the_other_spin_eV": 2.06}, "ground_state": {"method": "r²SCAN+rVV10", "program": "dft", "energy_above_hull_meV_per_atom": 63, "magnetic_order": "ferromagnetic", "kind_of_order_is_decided_in_this_method": false}, "notes_on_the_results": {"notes": ["Electrons, whose edge lies at a point near k = (0, 0.69, 0.5): 5.45 mₑ along a, 6.07 along b and 62 normal to the ab plane, with a harmonic mean of 8.23. Their density-of-states mass, that of one band with both spins which would hold as many carriers as all their valleys do, is 8.18 mₑ. At the edge's own wavevector, the next band of its spin lies 0.14 eV higher. Among the states within 0.1 eV of the edge, that vertical distance falls to zero. The other spin's edge lies about 0.92 eV higher.", "HSE06 puts the conduction bottom at zone-boundary point k = (0, 1, 0.5), so the electrons' masses may differ from these.", "HSE06 puts the valence top at Γ, so the holes' masses may differ from these.", "The gap of these bands, 0.27 eV, is well under HSE06's, 2.24, so their edges may be other states than the real ones, or have other shapes.", "The remaining notes are on the crystal's structure and ground state.", "The magnetic order is undecided, since the lowest states are too close to rank with confidence.", "The gap depends on the order: in r²SCAN+rVV10 and on the same k-points, another state, with opposed spins and no net moment, has a gap that is 0.50 eV wider."]}, "run_times": {"this_property": ["r²SCAN+rVV10 single point with band energies, 6 runs (11 atoms, 180 k-points, spin-polarised): from 75 s (bands at 320 k-points) to 3.2 min (bands at 296 k-points) on 16 vCPUs, summing to 13 min.", "BoltzTraP2, band interpolation and Boltzmann transport (11 atoms, 10 bands, 590 irreducible k-points): 7 s on 4 vCPUs (AMD EPYC).", "Together these used 3.4 vCPU-hours."]}}